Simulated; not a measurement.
{"formula": "LiCa2PaS5", "space_group": "Cmc2_1", "property": "orbital make-up of the electronic states", "method": {"name": "r²SCAN+rVV10, with Löwdin's projections of the states", "program": "our DFT code", "known_error": "In our tests on 61 crystals, our DFT code and VASP agreed within 0.05 eV on a centre and 1 point on a share nine times in ten, but another choice of orbitals often changes a share by 10 to 60% of itself, and typically moves a centre by 0.1 eV, or by 0.3 for an early metal's d and 0.7 for a metal's p."}, "notes": ["Our DFT code projects the states on free atoms' orbitals, made orthogonal by Löwdin's method, and our own script averages over energy, so counts and shares are approximate.", "A shell's centre is the mean energy of the middle 80% of its filled states, over all its element's atoms, and its marks are the means around their 10% and 90% points. Its count includes its share of the bonds, so a formally empty shell has one too.", "Energies are from the valence-band top, and states are counted down to −12 eV, or −17 for Pa 6d and S 3p. A shell may have gaps between its marks, so its centre is a mean and needn't be a level. Weight in a distant band can pull a mark far out, and the centre too.", "In reality the 5f states of Pa are much changed by spin–orbit coupling and by correlation, which are left out, so their figures are only a rough guide.", "The shares of the highest filled and the lowest empty state are means over any states that are degenerate with them. Those within 0.3 eV can differ, since a flatter band nearby can outweigh that state.", "The rest of the states lies in shells that aren't named, such as most elements' outer s, or in no orbital, as between the atoms. Most metals' empty p shells aren't projected on, so their neighbours' counts and shares take in part of that weight.", "The empty d shell of Ca is projected on for the shares, and not for the counts.", "The d shells of Ca and Pa are wide enough to take in part of the neighbours' states, so their weight in the filled states can be too high.", "The remaining notes are on the crystal's structure and ground state.", "Few compounds of Pa have been made, so a missing competing phase is likelier than usual.", "The gap in r²SCAN+rVV10 is typically 20 to 30% too narrow, by our tests.", "With spin–orbit coupling a gap in r²SCAN+rVV10 is usually too narrow, so it needn't be nearer the real one than the gap without."], "structure": {"cell": {"a": 4.035, "b": 16.022, "c": 13.695}, "sites": [["Li", "4a", 0, 0.09, 0], ["Ca", "4a", 0, 0.4205, 0.0342], ["Ca", "4a", 0, 0.4397, 0.7568], ["Pa", "4a", 0, 0.2665, 0.3779], ["S", "4a", 0, -0.0008, 0.1378], ["S", "4a", 0, 0.1042, 0.3919], ["S", "4a", 0, 0.2414, 0.0086], ["S", "4a", 0, 0.2499, 0.7526], ["S", "4a", 0, 0.4261, 0.4003]], "relaxed_in": "r²SCAN+rVV10", "starting_structure": "a calculated one from the Alexandria database"}, "values": {"filled_shells": {"Pa 6d": {"electrons_per_atom": 2.7, "centre_eV": null, "lower_mark_eV": null, "upper_mark_eV": -1.3}, "Pa 5f": {"electrons_per_atom": 1.7, "centre_eV": -1.12, "lower_mark_eV": -3.3, "upper_mark_eV": -0.4}, "S 3p": {"electrons_per_atom": 4.9, "centre_eV": -1.53, "lower_mark_eV": -2.9, "upper_mark_eV": -0.5}}, "shares_within_0.3_eV_of_the_valence_band_top_percent": {"S 3p": 82, "Pa 5f": 11, "Ca 3d": 3, "Pa 6d": 1, "the rest": 3}, "shares_within_0.3_eV_of_the_conduction_band_bottom_percent": {"Pa 5f": 94, "S 3p": 2, "Pa 6d": 2, "Ca 3d": 1, "the rest": 1}, "shares_of_the_highest_filled_state_percent": {"S 3p": 97, "Ca 3d": 1, "Pa 5f": 1, "the rest": 1}, "shares_of_the_lowest_empty_state_percent": {"Pa 5f": 95, "Ca 3d": 2, "S 3p": 1, "the rest": 2}}, "ground_state": {"method": "r²SCAN+rVV10", "program": "our DFT code", "energy_above_hull_meV_per_atom": 83, "magnetic_order": "none"}, "notes_on_the_results": {"notes": ["Part of Pa 6d lies far down, among the s bands, which pull its lower mark down to −11.6 eV, and can pull its centre too, which comes out at −4.02 eV, so neither is given as a value."]}, "run_times": {"this_property": ["Our DFT code, r²SCAN+rVV10 single point with density of states, 2 runs (18 atoms, 147 k-points, 784-point k-mesh for the density of states): 57 s to 4.0 min each on 16 vCPUs.", "Of these, the runs added for the analysis of the shells (methods run: r²SCAN+rVV10) used 15 vCPU-minutes.", "Of these, the runs added for the analysis of the band edges (methods run: r²SCAN+rVV10) used 65 vCPU-minutes.", "A calculation may also rest on runs that weren't added for it."]}}